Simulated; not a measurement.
{"material": "rock-salt MgO with 2 Ba for Mg in 16 formula units, with its cations in a quasi-random order, stress-free", "wanted": "its permittivity, soft modes and gap, as a capacitor's dielectric", "series": ["rock-salt MgO with 2 M for Mg in 16 formula units, with its cations in a quasi-random order, stress-free: M changes", "rock-salt MgO with n times 1 Ba for Mg, with its cations in a quasi-random order, stress-free: the share changes", "rock-salt MO with 2 Ba for M in 16 formula units, with its cations in a quasi-random order, stress-free: M changes"], "method": "Plane-wave PAW DFT in VASP 6.6.1 (a patched build, r10), at 0 K and without spin, in a neutral periodic cell, Mg₁₄Ba₂O₁₆. It has a cutoff of 600 eV, mostly the GW potentials, a correction for Pulay stress, and 16 k-points, moved a quarter of a step off Γ. Its cations' order is the one in that cell whose pair correlations are nearest to a random alloy's. The learned potential PET-MAD searched for distortions from 34 shaken starts, and PBEsol relaxed its lowest minimum. Each functional relaxed the atoms and the lattice itself, and went on downhill wherever a vibration at Γ was unstable, alone or with a strain, whose stiffness was taken from the learned potential. So only distortions with this cell's period were tried. PBEsol then relaxed the cell again from the lowest minimum of at least eight more searches, each four times as long as the first and from another seed. None ended in another form of this phase that was clearly lower. Lower forms may remain. Force constants are by central differences: along all 93 directions in PBEsol, and along the soft and polar ones (10 in r²SCAN+rVV10 and 11 in the LDA) in the others, with PBEsol's between the rest. Optical permittivities and Born charges are by perturbation theory, which VASP doesn't have for meta-GGAs. So each permittivity that is labelled r²SCAN+rVV10 has that functional's structure and forces, but PBEsol's optical part and Born charges on that structure. For fields of 1 MV/cm, the atoms are relaxed at fixed strain under the field's forces on their zero-field Born charges, with the symmetry that the field leaves. Gaps are on a finer mesh through Γ. A hybrid's is for the r²SCAN+rVV10 structure, as PBEsol's gap there plus the hybrid's change from it on a coarse mesh. The dielectric-dependent hybrid is PBE0 with its share of exact exchange set to 1 over PBEsol's mean optical permittivity there.", "definitions": "Permittivities are relative and at fixed strain, for one domain with classical ions at 0 K, and have no part from moving walls, hopping defects or carriers. a, b and c are the conventional axes of the ideal rock-salt structure, as this cell deforms them. Where it shears them, values along a, b and c are along the three perpendicular directions that lie nearest to them. A mean is a third of the trace. A numerical range is for every force constant being 0.1 eV/Å² stiffer or softer, and a permittivity is given as over a value where a direction that carries a dipole is too flat to resolve. The permittivity between two fields is the change in electric displacement over the change in field, each applied to the relaxed cell. An axis's soft mode is the lowest transverse vibration that gives at least a tenth of the ions' permittivity along it, or else the one that gives most. Where several give about a tenth, a slight change in the forces can change which that is. A negative frequency is an imaginary one. A polar distortion is one that allows a polarisation which the ions on their ideal sites wouldn't, and may be only a dopant's off-centring. Shifts are from the nearest ideal sites, less the anions' mean shift. Their polarisation has no part from the electrons, and includes that of the atoms that move around a dopant or vacancy, which isn't ferroelectricity. Space groups hold within 0.012 Å, and coordinations are Hoppe's effective ones. A cell's framework is the bonds of the cations on Mg's sites, up to 1.3 times each one's mean length. The cell counts as its phase while it keeps most of the ideal framework's bonds, gains few others, and keeps roughly its shape, so it may be tilted, distorted, or rebuilt around a dopant.", "known_errors": ["Against measurements, where the first method is judged by marks that were set beforehand. In these checks alone, a cell with any polar distortion counts as having a 1/ε of 0, since none of the measured crystals is ferroelectric.", "1/ε of rock-salt oxides at room temperature, in r²SCAN+rVV10, PBEsol and the LDA: 4 values are off by a mean 20%, 32% and 29%, or with signs −18%, −32% and −27% (mark 20%). That passes.", "1/ε between undoped oxides or their axes, in r²SCAN+rVV10, PBEsol and the LDA: 20 changes are off by 23%, 24% and 26% of their mean size (mark 50%); the sign is right in 20, 20 and 20 of 20 (mark 80%). That passes. Scored again afterwards, with each polar cell's own permittivity: 20 changes are off by 24%, 26% and 26% of their mean size; the sign is right in 20, 19 and 20 of 20.", "1/ε with doping or alloying, in rutile, perovskites and MgO, where Al in rutile has only a sign, in r²SCAN+rVV10, PBEsol and the LDA: 7 changes are off by 132%, 122% and 136% of their mean size (mark 50%); the sign is right in 8, 5 and 7 of 10 (mark 80%). That misses. Scored again afterwards, with each polar cell's own permittivity: 7 changes are off by 62%, 72% and 63% of their mean size; the sign is right in 8, 6 and 7 of 10.", "The permittivity in a field has no check against measurements for such oxides.", "Undoped oxides' soft modes at room temperature, in r²SCAN+rVV10, PBEsol and the LDA: 11 values are off by a mean 17%, 27% and 15%, or with signs −14%, −27% and −9% (mark 15%). That misses.", "Undoped oxides' lattice constants at room temperature, in r²SCAN+rVV10, PBEsol and the LDA: 12 values are off by a mean 0.2%, 0.3% and 1.2%, or with signs −0.2%, −0.3% and −1.2% (mark 0.5%). That passes.", "Undoped oxides' optical permittivity, which for the first method is PBEsol's on its structure, in r²SCAN+rVV10, PBEsol and the LDA: 7 values are off by a mean 15%, 16% and 15%, or with signs 15%, 16% and 15% (mark 10%). That misses.", "Undoped oxides' gaps, mostly optical ones, in HSE06, the dielectric-dependent hybrid, r²SCAN+rVV10, PBEsol and the LDA: 18 values are off by a mean 8%, 6%, 29%, 42% and 40%, or with signs −2.6%, 3.0%, −29%, −42% and −40% (mark 10%); 11 changes are off by 38%, 20%, 38%, 48% and 43% of their mean size (mark 50%); the sign is right in 10, 11, 10, 9 and 10 of 11 (mark 80%). That passes.", "Measured films of about Mg₁₃Be₃O₁₆ have a permittivity of 18 (Lee and others), nearly twice MgO's, which this method misses: r²SCAN+rVV10 gives about 9.6, against MgO's 9.5.", "A finer k-mesh moved a soft mode's force constant by up to 0.1 eV/Å² in rutile, anatase and SrTiO₃, which is about 3% of a permittivity of 100, and 30% of one of 1,000. Equivalent axes can differ by as much. Four cases were repeated whole on finer meshes, which moved their gaps by under 1%.", "In the first 63 repeats in Quantum ESPRESSO, with other potentials, PBEsol's 1/ε differed by a median 3%. Soft crystals differed more: KTaO₃'s permittivity was about 330 here and 2,500 there, and BaO's 109 and 75.", "A doped cell is one arrangement, and not an average over them. So the arrangement, and the cell's shape, can decide the sign of a change, and of a trend with the share.", "The learned potential slightly favours polar forms. Of the first 135 cells that were searched again from another seed, two ended lower, by 1 and 4 meV per formula unit. "], "doubts": ["Some of these results are doubtful; see the notes after them."], "static_permittivity_along_a_b_c": {"r²SCAN+rVV10": [9.94, 12.4, 12.4], "PBEsol": [10.6, 13.3, 13.3], "LDA": [9.99, 12.6, 12.6]}, "mean_static_permittivity": {"r²SCAN+rVV10": 11.6, "PBEsol": 12.4, "LDA": 11.7}, "principal_static_permittivities": {"r²SCAN+rVV10": [9.94, 11.3, 13.5], "PBEsol": [10.6, 12.1, 14.6], "LDA": [9.99, 11.4, 13.8]}, "optical_permittivity_along_a_b_c": {"PBEsol on the r²SCAN+rVV10 structure": [3.53, 3.62, 3.62], "PBEsol": [3.55, 3.62, 3.62], "LDA": [3.49, 3.57, 3.57]}, "along c (the most polarisable axis in PBEsol)": {"static_permittivity's_numerical_range": {"r²SCAN+rVV10": [12.3, 12.6], "PBEsol": [13.2, 13.5], "LDA": [12.5, 12.7]}, "permittivity_between_fields_of_±1_MV_per_cm": {"r²SCAN+rVV10": 12.4, "PBEsol": 13.3, "LDA": 12.6}, "polarisation_gained_in_each_field_uC_per_cm2": {"r²SCAN+rVV10": [1.0, 1.02], "PBEsol": [1.08, 1.11], "LDA": [1.01, 1.04]}, "energy_stored_in_each_field_J_per_cm3": {"r²SCAN+rVV10": [0.49, 0.52], "PBEsol": [0.53, 0.56], "LDA": [0.51, 0.52]}}, "soft_mode_along_a_b_c_per_cm": {"r²SCAN+rVV10": [342, 288, 288], "PBEsol": [332, 276, 276], "LDA": [345, 204, 204]}, "its_share_of_the_ions'_permittivity": {"r²SCAN+rVV10": [0.13, 0.12, 0.12], "PBEsol": [0.15, 0.1, 0.1], "LDA": [0.13, 0.11, 0.11]}, "the_cell's_lowest_and_highest_optical_vibration_per_cm": {"PBEsol": [76, 585]}, "gap_eV": {"r²SCAN+rVV10": 3.77, "PBEsol": 2.99, "LDA": 3.17, "HSE06": 4.68, "dielectric-dependent hybrid": 5.7}, "dielectric-dependent_hybrid's_share_of_exact_exchange": 0.279, "space_group": {"r²SCAN+rVV10": "Fmm2, with a polar distortion", "PBEsol": "Fmm2, with a polar distortion", "LDA": "Fmm2, with a polar distortion"}, "a_b_c_A": {"r²SCAN+rVV10": [4.139, 4.618, 4.618], "PBEsol": [4.167, 4.621, 4.621], "LDA": [4.121, 4.57, 4.57]}, "angles_deg": {"r²SCAN+rVV10": [87.9, 90.0, 90.0], "PBEsol": [87.9, 90.0, 90.0], "LDA": [87.8, 90.0, 90.0]}, "volume_per_formula_unit_A3": {"r²SCAN+rVV10": 22.06, "PBEsol": 22.23, "LDA": 21.5}, "mean_polar_shift_of_Mg_along_a_b_c_A": {"r²SCAN+rVV10": [0.0, -0.224, 0.224], "PBEsol": [0.0, -0.214, 0.214], "LDA": [0.0, -0.21, 0.21]}, "polarisation_of_the_ions'_shifts_by_formal_charges_uC_per_cm2": {"r²SCAN+rVV10": 48.3, "PBEsol": 45.9, "LDA": 46.8}, "what_explains_them_in_r²SCAN+rVV10": {"by_element": {"Ba": {"mean_bond_A": 2.591, "shortest_bond_A": 2.485, "coordination": 6.7, "largest_shift_A": 0.54, "mean_PBEsol_born_charge_along_a_b_c_e": [2.55, 2.62, 2.62]}, "Mg": {"mean_bond_A": 2.086, "shortest_bond_A": 1.989, "coordination": 4.9, "largest_shift_A": 0.56, "mean_PBEsol_born_charge_along_a_b_c_e": [2.03, 2.01, 2.01]}, "O": {"largest_shift_A": 0.59, "mean_PBEsol_born_charge_along_a_b_c_e": [-2.1, -2.08, -2.08]}}, "framework's_bonds": {"ideal": 96, "lost": 12, "new": 4}, "valence_edge": {"over_the_mean_potential_at_the_oxygen_cores_eV": 121.73, "elements'_shares": {"O": 0.91, "Ba": 0.08}}, "conduction_edge": {"over_the_mean_potential_at_the_oxygen_cores_eV": 125.5, "elements'_shares": {"Mg": 0.48, "O": 0.46, "Ba": 0.06}}}, "changes": {"from": "rock-salt MgO, stress-free", "1000 over the mean static permittivity": {"r²SCAN+rVV10": -19.5, "PBEsol": -18.6, "LDA": -21.0, "methods_agree_on_the_sign": "yes"}, "the permittivity between fields of ±1 MV/cm along the most polarisable axis": {"r²SCAN+rVV10": 2.93, "PBEsol": 3.2, "LDA": 3.2, "methods_agree_on_the_sign": "yes"}, "the gap, in eV": {"r²SCAN+rVV10": -1.98, "PBEsol": -1.66, "LDA": -1.87, "HSE06": -1.98, "dielectric-dependent hybrid": -2.41, "methods_agree_on_the_sign": "yes"}}, "second_code": {"method": "PBEsol in Quantum ESPRESSO 7.5, with PseudoDojo's norm-conserving potentials at 100 Ry, on VASP's PBEsol structure and k-points. It has its own optical permittivity, Born charges and forces, with the ions free only along VASP's responses to fields. A negative inverse means that this structure is unstable there.", "1000_over_each_principal_static_permittivity": {"VASP": [68.6, 82.7, 94.5], "Quantum ESPRESSO": [69.4, 82.3, 93.2]}, "mean_optical_permittivity": {"VASP": 3.6, "Quantum ESPRESSO": 3.64}, "its_pressure_less_VASP's_GPa": 0.6}, "r²SCAN+rVV10_structure": {"cell_A": [[4.139, 4.702, 4.702], [4.139, 4.533, -4.533], [-4.139, 4.533, -4.533]], "fractional_positions": {"Ba": "0.2500 0.9711 0.7211; 0.2500 0.2353 0.9853", "Mg": "0.9674 0.2527 0.2255; 0.9684 0.9985 0.9759; 0.9674 0.7580 0.7201; 0.9684 0.5075 0.4669; 0.5316 0.2259 0.7485; 0.2500 0.4996 0.2496; 0.2500 0.7193 0.4693; 0.5326 0.9701 0.5080; 0.7677 0.9787 0.2464; 0.7349 0.2512 0.4861; 0.7323 0.4964 0.7287; 0.5316 0.7169 0.2575; 0.5326 0.4755 0.0027; 0.7651 0.7361 0.0012", "O": "0.9234 0.0333 0.4567; 0.9377 0.2751 0.7127; 0.0042 0.5156 0.0197; 0.5623 0.9627 0.0251; 0.2500 0.0085 0.3417; 0.5120 0.4983 0.5104; 0.9880 0.7604 0.2483; 0.2500 0.5917 0.7585; 0.2500 0.3256 0.5342; 0.4958 0.2697 0.2656; 0.7500 0.9947 0.7447; 0.5766 0.7067 0.7833; 0.2500 0.7842 0.0756; 0.7500 0.4947 0.2447; 0.7500 0.2431 0.9931; 0.7500 0.7431 0.4931"}}, "notes_on_the_results": {"doubts": ["The rock-salt cell is partly rebuilt, since its framework has 4 bonds that the ideal phase lacks."]}, "run_times": ["a search with the learned potential PET-MAD, 3 runs (16 to 32 atoms): 26 to 130 s each on 16 vCPUs (AMD EPYC).", "a search with the learned potential PET-MAD, 8 runs (32 atoms): 133 to 231 s each on 32 vCPUs (AMD EPYC, Intel Xeon).", "PBEsol permittivity and Born charges by perturbation theory in Quantum ESPRESSO (32 atoms): 1,705 s on 32 vCPUs (AMD EPYC).", "PBEsol forces on displaced atoms in Quantum ESPRESSO, 3 runs (32 atoms): 295 to 379 s each on 32 vCPUs (AMD EPYC)."]}